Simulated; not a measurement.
{"step": "Rh(hfac)(CO)2* + O* → Rh(CO)2* + CF3C(O)2CHC(CF3)O*", "abbreviations": {"hfac": "hexafluoroacetylacetonate, C5HO2F6"}, "face": "Rh(111)", "about": "Part of a network of reactions for the thermal atomic layer deposition of Rh on itself. The slab was cut from the crystal at rev-vdW-DF2's lattice (a = 3.811 Å), and is 6.6 Å thick, with its lowest 50% of atoms held. In rev-vdW-DF2's tests of this slab with Cl, CO and an adatom, a finer k-mesh than the energies' moved an energy of adsorption by up to 0.01 eV (0.6%), a wider cell (where the site was the same) by 0.04 eV (2.1%), and more held layers by 0.06 eV (3.0%), where the percentages are of those energies' mean size. The clean slab has no moment in rev-vdW-DF2, but r²SCAN+rVV10 has a magnetic state that is 3 meV an atom lower, which isn't used.", "method": "Plane-wave PAW DFT in our DFT code. rev-vdW-DF2 made the structures and vibrations, from starts that learned potentials proposed, and r²SCAN+rVV10, optB88-vdW and RPBE are single points on those structures. optB88-vdW is close kin to rev-vdW-DF2, so their agreement shows little, and RPBE has no dispersion, so it binds large fragments too weakly. A star marks what is adsorbed. Each fragment is alone in its cell on a clean face, where a film that grows is crowded and rough. Energies are electronic, with no zero-point energy unless they say so. The slab is Rh100, with its lowest 50 atoms held, in a cell of 1.57 nm² by 25 Å, with a dipole correction. Its k-mesh is 2×2 shifted for structures and 3×3 for energies, which are extrapolated from a Gaussian smearing of 0.2 eV. Each energy had a search for lower electronic states. rev-vdW-DF2's also tested for a magnet, and the other methods have spin only where it found one. Wavenumbers are with the slab held still, so by the reduced mass the stretch of a bond to one of its atoms is too low, by up to about half where that atom is much the lighter. Reactants and products are each at their lowest found, and apart, from runs that aren't among those timed here. For a metal complex that any cycle doses, a whole silane, H2, O2, O3 and N2O, that is only among the forms in which it lands from the gas. Atoms count as bonded within 1.22 times the sum of their covalent radii plus 0.1 Å, and hollows of different stacking aren't told apart.", "search": "The learned potential PET-MAD began 64 scans, and refined the lowest. Another learned potential climbed from 32 copies of the lowest tops. DFT tried 1 of the lowest paths, and a lower one may exist. Moves between sites and conformers are taken to be faster than the step. One calculator jumped between all these structures, which is the likely cause of any warning on its trajectory's energy.", "known_errors": ["Against 15 barriers of small molecules on Ru, Rh, Ir and NiAl, derived from measurements (three are those of functionals that match molecular beams, one of them RPBE), the mean absolute error was 0.41 eV (46% of the mean size) in rev-vdW-DF2, 0.50 (55%) in r²SCAN+rVV10, 0.35 (39%) in optB88-vdW and 0.16 (18%) in RPBE. On average rev-vdW-DF2 put the 7 from the gas 0.56 eV (77%) too low, the 5 splittings on the surface 0.29 eV (31%) too low and the 3 recombinations 0.28 eV (22%) too high. In rev-vdW-DF2, 29 differences between them of over 0.2 eV (0.87 on average) were 58% off, and 86% had the right sign. So rev-vdW-DF2 missed our pass mark (0.2 eV and 25%, with differences under 50% off and 85% right in sign). RPBE met it. Trends between faces are barely tested. No measured case had a halogen, a precursor or a large ligand, or was on Mo or a silicide.", "In all 26 whole reactions that were checked against tabulated enthalpies (of metal halides, carbonyls and RuO₄), all four methods put the way from the gaseous precursor to the film too far uphill, by a mean 1.6 to 1.9 eV a molecule (47% to 57% of the mean size). Their spread doesn't show this error, and how it's shared among the steps is unknown.", "A random 162 steps were searched again on PET-MAD alone, about three times as hard and from another seed. In rev-vdW-DF2 its top was over 0.1 eV lower (about 14% of a typical barrier) in 24, and that much higher in 11. Only 10 of the lower ones were converged saddles that lead to the products, and those were at most 0.5 eV lower.", "As a test of the program alone, VASP made r²SCAN+rVV10 single points on the same structures for 1099 steps of smaller fragments without spin. Its barriers differed from our DFT code's by a mean 0.004 eV (0.6% of their mean size), and by at most 0.03."], "outcome": "The top is a saddle that was converged on DFT's forces, with a negative curvature along its mode. DFT relaxations from its two sides gave the structures before and after it. Those could stop at 0.05 eV/Å, so either may be a shelf and no true minimum. It's the highest point of a path of several stages, not all of which DFT followed.", "top_above_the_reactants_eV": {"rev-vdW-DF2": 1.3, "r²SCAN+rVV10": 1.33, "optB88-vdW": 1.33, "RPBE": 1.28, "range": "0.05 eV, 4% of their mean size (0.03 eV without RPBE)"}, "reaction_energy_eV": {"rev-vdW-DF2": 0.94, "r²SCAN+rVV10": 0.96, "optB88-vdW": 1.03, "RPBE": 0.76, "range": "0.27 eV, 29% of their mean size (0.09 eV without RPBE)", "signs": "agree"}, "rates": {"about": "By transition-state theory, at kT/h over the highest in free energy of the top and the two sides, with no tunnelling, diffusion or count of equivalent paths. Where two fragments meet, a constant is per site, and is to be multiplied by both coverages. The adsorbate's atoms vibrate harmonically on a rigid slab, with imaginary modes and those under 50 cm⁻¹ raised to that, which understates the entropy of what is loosely bound.", "°C": [200, 300, 400], "forward": {"rev-vdW-DF2_zero_point_change_to_the_top_eV": 0.0, "rev-vdW-DF2_prefactor_over_the_top_at_300_°C_per_s": "2.8e+12", "log10_rate_constant_per_s": {"rev-vdW-DF2": [-1.3, 1.1, 2.7], "r²SCAN+rVV10": [-1.7, 0.8, 2.5], "optB88-vdW": [-1.7, 0.8, 2.5], "RPBE": [-1.2, 1.2, 2.8], "range": [0.5, 0.4, 0.3], "range_without_RPBE": [0.4, 0.3, 0.2]}}, "backward": {"rev-vdW-DF2_zero_point_change_to_the_top_eV": -0.02, "rev-vdW-DF2_prefactor_over_the_top_at_300_°C_per_s": "4.9e+12", "log10_rate_constant_per_s": {"rev-vdW-DF2": [9.0, 9.7, 10.2], "r²SCAN+rVV10": [9.0, 9.6, 10.1], "optB88-vdW": [9.6, 10.2, 10.6], "RPBE": [7.3, 8.3, 8.9], "range": [2.3, 1.9, 1.7], "range_without_RPBE": [0.6, 0.6, 0.5]}}}, "in_rev-vdW-DF2": {"apart": {"Rh(hfac)(CO)2*": "Rh to 3 Rh; C to 1 Rh (×5); O to 1 Rh", "O*": "O to 3 Rh", "Rh(CO)2*": "Rh to 3 Rh; C to 1 Rh; C to 3 Rh", "CF3C(O)2CHC(CF3)O*": "O to 1 Rh (×2); C to 1 Rh (×2); O to 2 Rh"}, "along_the_path": {"before": {"eV_against_the_top_on_the_structures_mesh": -0.49, "parting_Rh1–O11_Å": 2.03, "forming_C10–O20_Å": 1.36, "bonded": "Rh to 3 Rh; C to 3 Rh; C to 1 Rh (×3); O to 1 Rh (×3)"}, "top": {"eV_against_the_top_on_the_structures_mesh": 0.0, "parting_Rh1–O11_Å": 2.18, "forming_C10–O20_Å": 1.38, "bonded": "Rh to 2 Rh; C to 3 Rh; C to 1 Rh (×3); O to 1 Rh (×3)"}, "after": {"eV_against_the_top_on_the_structures_mesh": -0.34, "parting_Rh1–O11_Å": 3.11, "forming_C10–O20_Å": 1.4, "bonded": "Rh to 3 Rh; C to 3 Rh; C to 1 Rh (×3); O to 1 Rh (×3)"}}, "at_the_top": {"bonds_to_the_slab_Å": {"Rh1–Rh(s)": [2.52, 2.71], "C2–Rh(s)": [2.04, 2.04, 2.08], "C4–Rh(s)": [2.01], "O6–Rh(s)": [2.05], "C7–Rh(s)": [2.29], "C8–Rh(s)": [2.14], "O11–Rh(s)": [2.0], "O20–Rh(s)": [2.01]}, "own_bonds_Å": {"Rh1–O3": 2.26, "C2–O3": 1.23, "Rh1–C4": 1.94, "C4–O5": 1.18, "O6–C7": 1.32, "C7–C8": 1.43, "C8–C10": 1.53, "Rh1–O11": 2.18, "C10–O11": 1.42, "C10–C12": 1.56, "C12–F13": 1.34, "C12–F14": 1.36, "C12–F15": 1.35, "C7–C16": 1.54, "C16–F17": 1.36, "C16–F18": 1.35, "C16–F19": 1.35, "C10–O20": 1.38}, "bader_charge_e": -1.58, "bader_charges_e": {"Rh1": 0.57, "C2": 0.6, "O3": -1.06, "C4": 0.83, "O5": -1.07, "O6": -1.0, "C7": 0.65, "C8": -0.09, "C10": 1.05, "O11": -0.94, "C12": 1.77, "F13": -0.62, "F14": -0.63, "F15": -0.62, "C16": 1.73, "F17": -0.64, "F18": -0.64, "F19": -0.61, "O20": -0.94}, "work_function_eV": {"clean": 5.42, "with_it": 5.88}, "d_band_centre_of_the_bonded_atoms_when_clean_eV": -1.77, "largest_move_of_a_slab_atom_Å": 0.24, "wavenumbers_cm-1": "61i 42 49 54 58 62 66 79 92 97 123 147 165 167 185 193 207 218 233 275 296 309 357 364 372 386 390 392 408 446 463 478 491 500 501 511 548 585 609 650 688 704 768 797 855 921 983 1030 1068 1076 1091 1103 1134 1182 1205 1294 1376 1488 1786 3045", "structure_Å": "Rh1 0.00 0.00 2.27; C2 0.37 -2.55 1.37; O3 0.30 -2.22 2.56; C4 -1.36 1.37 2.13; O5 -2.02 1.91 2.95; O6 3.33 -0.66 2.08; C7 4.21 0.30 2.27; C8 3.94 1.71 2.28; H9 4.73 2.33 2.73; C10 2.56 2.32 2.51; O11 1.53 1.52 1.95; C12 2.25 2.43 4.03; F13 1.06 3.02 4.24; F14 2.20 1.19 4.59; F15 3.20 3.14 4.67; C16 5.45 -0.15 3.07; F17 5.92 -1.36 2.66; F18 6.48 0.72 3.03; F19 5.09 -0.30 4.36; O20 2.51 3.60 1.98; Rh(s) 0.39 -1.00 -0.02; Rh(s) -1.04 1.34 0.15; Rh(s) -0.99 -3.37 0.09; Rh(s) 1.74 -3.37 0.10; Rh(s) 3.11 -1.00 0.07; Rh(s) 4.45 1.33 0.24; Rh(s) 1.70 1.32 -0.04; Rh(s) 3.08 3.70 0.05"}}, "notes": ["Whatever has over nine atoms other than H is in a wider cell than the rest. Each energy is taken against its own cell's clean slab."], "notes_on_the_results": {"doubts": ["Rh(CO)2* has a ligand that touches its Rh only by another atom than the usual C, which is 2.59 Å away."]}, "run_times": ["a search for a fragment's poses with the learned potential PET-MAD (119 atoms): 3,265 s on 16 vCPUs (Intel Xeon).", "a search for a step's saddles with the learned potential PET-MAD (120 atoms): 7,358 s on 16 vCPUs (AMD EPYC).", "rev-vdW-DF2 search for a saddle and its ends in our DFT code, with the learned potential PET-MAD choosing the steps (120 atoms): 1,536 s on 16 vCPUs (AMD EPYC).", "rev-vdW-DF2 relaxation of a slab in our DFT code (100 atoms): 59 s on 16 vCPUs (AMD EPYC).", "rev-vdW-DF2 single point on a slab in our DFT code, with a search for lower electronic states, 3 runs (100 to 120 atoms): 37 to 1,226 s each on 16 vCPUs (AMD EPYC).", "r²SCAN+rVV10 single point on a slab in our DFT code, with a search for lower electronic states, 2 runs (100 to 120 atoms): 352 to 639 s each on 16 vCPUs (AMD EPYC, Intel Xeon).", "optB88-vdW single point on a slab in our DFT code, with a search for lower electronic states, 2 runs (100 to 120 atoms): 75 to 123 s each on 16 vCPUs (AMD EPYC).", "RPBE single point on a slab in our DFT code, with a search for lower electronic states, 2 runs (100 to 120 atoms): 57 to 104 s each on 16 vCPUs (AMD EPYC).", "searches for saddles and their ends with a learned potential, and not DFT (120 atoms): 26 s on one shared H100.", "rev-vdW-DF2 force constants of an adsorbate by finite differences in our DFT code, 4 runs (120 atoms): 1,094 to 1,469 s each on 16 vCPUs (AMD EPYC)."]}